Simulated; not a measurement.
{"formula": "SrIrTeO6", "space_group": "P-31c", "property": "phonon spectrum", "method": {"name": "harmonic phonons by finite displacements in r²SCAN", "program": "The DFT code for the forces and phonopy 4.13 for the interpolation, with our own scripts for the force constants and sums", "known_error": "In our tests of r²SCAN on magnetic insulators, mostly with a U, the highest optical frequency at Γ, without any longitudinal shift, was typically 1% from the measured one and at worst 35% (17 crystals), and the entropy, which lacks the spins' part, up to 22% too low (4)."}, "notes": ["The force constants are from frozen waves at 6 distinct wavevectors, on a superlattice that is at least 10 Å across.", "Its magnetic state has less symmetry than its space group, as has any distortion that comes with it, which can split modes, and where it makes two kinds of one named point, the softer is listed.", "The LO–TO splitting is from Born charges and ε∞ found by perturbation theory with PBEsol+U, on the crystal as relaxed in PBEsol+U, with a U of 2.5 eV on Ir, so the longitudinal modes and the highest frequency are less sure than the rest.", "The sums over the modes are given whether or not the crystal survives to each temperature, and leave out anharmonicity, thermal expansion and the spins' part.", "An instability between the calculated wavevectors could be missed, as could a weak one to a uniform strain.", "The Debye temperature is that of a Debye spectrum with the same mean frequency, and can lie far from the usual one, which rests on the sound waves.", "The dispersion's lines are in the reciprocal axes of the conventional cell, and run from Γ up to the wave that doubles the primitive cell. A point with * is interpolated, which is least sure for the lowest branches, and can make a real mode imaginary. At ζ = 0 the longitudinal modes have their shift for that direction. The moments make some equivalent directions unlike. Each line is only one of those, and its indices don't say which.", "The values leave out spin–orbit coupling.", "The remaining notes are on the crystal's structure and ground state.", "The magnetic orders were compared without spin–orbit coupling, which is strong on Ir, and can change which is lowest.", "r²SCAN can choose the wrong magnetic order, or give one to a crystal that really has none."], "caution": "The crystal's structure or ground state is in some doubt; see the notes after the results.", "values": {"has_imaginary_modes": false, "highest_frequency_cm-1": 693, "optical_frequencies_at_gamma_cm-1": [56, 58, 84, 108, 112, 122, 127, 137, 169, 176, 185, 197, 208, 213, 219, 251, 257, 271, 276, 280, 283, 293, 294, 294, 299, 320, 327, 461, 465, 476, 478, 518, 519, 533, 536, 545, 547, 555, 559, 574, 582, 601, 604, 622, 658, 660, 664, 665, 679, 681, 693], "frequencies_at_zone_boundary_cm-1": {"A": [37, 37, 38, 38, 58, 58, 116, 116, 121, 121, 167, 167, 186, 186, 204, 204, 213, 213, 255, 255, 277, 277, 279, 279, 294, 294, 296, 296, 323, 323, 463, 463, 477, 477, 520, 520, 535, 535, 547, 547, 557, 557, 578, 578, 602, 602, 661, 661, 663, 663, 680, 680, 691, 691], "M": [54, 58, 65, 83, 99, 108, 110, 120, 121, 128, 131, 143, 177, 179, 184, 190, 190, 198, 225, 230, 240, 252, 266, 272, 279, 286, 316, 319, 346, 351, 475, 475, 493, 493, 512, 513, 535, 543, 549, 551, 575, 592, 594, 595, 607, 619, 620, 625, 654, 658, 665, 668, 675, 683], "L": [61, 61, 76, 76, 95, 95, 119, 119, 124, 124, 136, 136, 178, 178, 182, 182, 199, 199, 228, 228, 246, 246, 269, 269, 283, 283, 317, 317, 348, 348, 475, 475, 493, 493, 512, 512, 540, 540, 550, 550, 582, 582, 594, 594, 613, 613, 625, 625, 656, 656, 666, 666, 679, 679]}, "dispersion_cm-1": {"(ζ, 0, 0)": {"ζ = 0": [0, 0, 0, 56, 58, 84, 108, 112, 127, 135, 137, 169, 176, 185, 197, 209, 213, 219, 251, 257, 272, 276, 280, 283, 294, 294, 294, 299, 327, 331, 461, 465, 478, 517, 518, 519, 533, 536, 547, 551, 559, 574, 582, 588, 604, 618, 622, 658, 665, 665, 667, 679, 681, 693], "ζ = 1/4*": [36, 54, 60, 68, 91, 104, 108, 114, 118, 128, 134, 152, 157, 164, 196, 199, 203, 204, 242, 249, 262, 265, 272, 276, 283, 294, 309, 311, 339, 343, 467, 470, 493, 505, 512, 514, 536, 542, 550, 552, 572, 575, 588, 592, 605, 618, 620, 647, 659, 665, 666, 672, 679, 679], "ζ = 1/2": [54, 58, 65, 83, 99, 108, 110, 120, 121, 128, 131, 143, 177, 179, 184, 190, 190, 198, 225, 230, 240, 252, 266, 272, 279, 286, 316, 319, 346, 351, 475, 475, 493, 493, 512, 513, 535, 543, 549, 551, 575, 592, 594, 595, 607, 619, 620, 625, 654, 658, 665, 668, 675, 683]}, "(ζ, ζ, 0)": {"ζ = 0": [0, 0, 0, 56, 58, 84, 108, 112, 126, 135, 137, 169, 176, 185, 198, 209, 213, 219, 251, 257, 271, 279, 280, 283, 293, 294, 296, 299, 327, 329, 465, 465, 478, 516, 519, 522, 533, 536, 547, 551, 559, 574, 582, 587, 604, 613, 623, 658, 665, 665, 666, 679, 681, 693], "ζ = 1/3*": [84, 88, 90, 91, 105, 105, 108, 112, 114, 116, 137, 141, 177, 179, 184, 185, 194, 196, 219, 230, 254, 262, 268, 269, 289, 290, 318, 319, 351, 355, 460, 460, 493, 495, 508, 510, 536, 537, 570, 573, 582, 585, 587, 588, 606, 610, 617, 620, 646, 648, 667, 668, 679, 680], "ζ = 1/2": [54, 63, 72, 81, 100, 110, 113, 113, 119, 132, 139, 141, 173, 175, 186, 191, 216, 222, 236, 238, 239, 250, 260, 269, 280, 286, 331, 334, 347, 353, 459, 462, 488, 490, 513, 518, 543, 544, 568, 568, 575, 580, 584, 598, 603, 604, 616, 625, 645, 648, 664, 668, 678, 680]}, "(0, 0, ζ)": {"ζ = 0": [0, 0, 0, 56, 58, 84, 108, 112, 122, 127, 166, 169, 184, 185, 197, 208, 213, 219, 256, 257, 271, 276, 280, 283, 293, 294, 294, 299, 320, 327, 461, 465, 476, 478, 519, 521, 535, 536, 545, 547, 555, 559, 574, 582, 601, 604, 657, 660, 665, 665, 679, 681, 684, 693], "ζ = 1/4*": [19, 20, 31, 51, 52, 77, 111, 115, 121, 125, 166, 168, 185, 186, 199, 209, 210, 217, 255, 256, 273, 277, 279, 282, 294, 294, 294, 298, 321, 326, 462, 465, 476, 478, 519, 521, 535, 535, 545, 547, 555, 559, 575, 580, 601, 604, 659, 661, 664, 665, 679, 681, 687, 693], "ζ = 1/2": [37, 37, 38, 38, 58, 58, 116, 116, 121, 121, 167, 167, 186, 186, 204, 204, 213, 213, 255, 255, 277, 277, 279, 279, 294, 294, 296, 296, 323, 323, 463, 463, 477, 477, 520, 520, 535, 535, 547, 547, 557, 557, 578, 578, 602, 602, 661, 661, 663, 663, 680, 680, 691, 691]}}, "density_of_states": {"bin_width_cm-1": 40, "percent_of_modes": [1, 6, 9, 8, 6, 6, 8, 6, 5, 0, 0, 4, 7, 6, 10, 6, 10, 2]}, "mean_frequency_cm-1": 366, "mean_frequency_by_element_cm-1": {"Sr": 128, "Ir": 194, "Te": 243, "O": 454}, "debye_temperature_of_the_mean_frequency_K": 701, "widest_gap_cm-1": 100, "branch_groups": [{"branches": 30, "range_cm-1": [0, 356], "kinetic_energy_percent": {"O": 45, "Sr": 20, "Ir": 18, "Te": 18}}, {"branches": 24, "range_cm-1": [456, 693], "kinetic_energy_percent": {"O": 94}}], "zero_point_energy_meV_per_atom": 68.0, "vibrational_free_energy_meV_per_atom": {"50 K": 68, "100 K": 66, "200 K": 56, "298 K": 39, "600 K": -49, "1000 K": -220}, "vibrational_entropy_J_per_K_mol_atoms": {"50 K": 1.7, "100 K": 5.5, "200 K": 13.3, "298 K": 20.0, "600 K": 34.8, "1000 K": 46.9}, "isochoric_heat_capacity_J_per_K_mol_atoms": {"50 K": 3.4, "100 K": 8.0, "200 K": 14.7, "298 K": 18.7, "600 K": 23.0, "1000 K": 24.2}, "isochoric_specific_heat_at_298_K_J_per_g_K": 0.335, "mean_on_site_force_constant_N_per_m": {"Sr": 96, "Ir": 655, "Te": 637, "O": 225}, "rms_displacement_along_one_axis_at_298_K_Å": {"Sr": 0.087, "Ir": 0.065, "Te": 0.067, "O": 0.091}, "rms_displacement_along_one_axis_at_0_K_Å": {"Sr": 0.041, "Ir": 0.027, "Te": 0.03, "O": 0.056}, "rms_displacement_by_axis_at_298_K_Å": {"Sr": {"c": 0.076, "perpendicular to c": 0.092}, "Ir": {"c": 0.077, "perpendicular to c": 0.059}, "Te": {"c": 0.077, "perpendicular to c": 0.061}, "O": {"c": 0.097, "perpendicular to c": 0.088}}}, "structure": {"cell": {"a": 5.256, "c": 10.735}, "sites": [["Sr", "2b", 0, 0, 0], ["Ir", "2c", "1/3", "2/3", 0.25], ["Te", "2d", "2/3", "1/3", 0.25], ["O", "12i", 0.007, 0.3754, 0.6496]], "relaxed_in": "r²SCAN", "starting_structure": "a calculated one from the Alexandria database"}, "ground_state": {"method": "r²SCAN", "program": "dft", "energy_above_hull_meV_per_atom": 28, "magnetic_order": "antiferromagnetic", "kind_of_order_is_decided_in_this_method": false}, "notes_on_the_results": {"notes": ["The optical frequencies at Γ are without the shift of the longitudinal modes, which takes none above the highest.", "The zone's boundary is listed only where a wave doubles the cell. The softest mode there has 41% of its kinetic energy on Ir, 27% on Te, 20% on O and 12% on Sr, and moves the atoms mostly perpendicular to c.", "The forces are those of its calculated antiferromagnetic order at 0 K.", "The remaining notes are on the crystal's structure and ground state.", "The magnetic order is undecided, since the lowest states are too close to rank with confidence.", "The gap depends on the order: in r²SCAN and on the same k-points, another state, with a net moment of 1.0 μB per formula unit, has a gap that is 0.10 eV narrower.", "A distortion to a lower symmetry strains the crystal by up to 1.5% and shifts atoms by up to 0.05 Å, which is averaged out in the structure that is given.", "Without a U, the gap in r²SCAN of a compound with moments on an open d shell can be several times too narrow."]}, "run_times": {"this_property": ["r²SCAN single point, 134 runs (spin-polarised): from 32 s (18 atoms, 240 k-points) to 5.5 min (36 atoms, 120 k-points) on 16 vCPUs, summing to 4.1 h.", "PBEsol+U single point, 4 runs (18 atoms, spin-polarised): from 9 s (24 k-points, light settings) to 26 s (42 k-points) on 4 vCPUs, summing to 70 s.", "PBEsol+U single point (18 atoms, 192 k-points, spin-polarised): 18 s on 16 vCPUs (AMD EPYC).", "PBEsol+U search for the lowest filling of the orbitals, 2 runs (18 atoms, 12 k-points, spin-polarised, light settings): 8 to 37 s each on 4 vCPUs (AMD EPYC).", "PBEsol+U relaxation, 2 runs (18 atoms, spin-polarised): 39 s (168 k-points, 2 steps) and 54 s (75 k-points, 9 steps) on 16 vCPUs (Intel Xeon).", "PBEsol+U single point with band energies, 2 runs (18 atoms, 168 k-points, spin-polarised): 19 s (bands at 21 k-points) and 54 s (bands at 150 k-points) on 16 vCPUs (Intel Xeon).", "PBEsol+U DFPT permittivity and Born charges with their ground state (18 atoms, 168 k-points, further k-points of its own for the field's response, spin-polarised): 2.4 min on 16 vCPUs (AMD EPYC).", "phonopy, phonon spectrum and thermal properties from given force constants (18 atoms): 12 s on 4 vCPUs (Intel Xeon).", "phonopy, phonon density of states from given force constants (18 atoms): 5 s on 4 vCPUs (Intel Xeon).", "phonopy, phonon dispersion from given force constants (18 atoms): 1 s on 4 vCPUs (Intel Xeon).", "Together these used 68 vCPU-hours."]}}